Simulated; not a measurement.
{"formula": "Ca2CrO4(IO3)2·H2O", "space_group": "P2_1/c", "property": "orbital make-up of the electronic states", "method": {"name": "r²SCAN, with Löwdin's projections of the states", "program": "our DFT code", "known_error": "In our tests on 61 crystals, our DFT code and VASP agreed within 0.05 eV on a centre and 1 point on a share nine times in ten, but another choice of orbitals often changes a share by 10 to 60% of itself, and typically moves a centre by 0.1 eV, or by 0.3 for an early metal's d and 0.7 for a metal's p."}, "notes": ["Our DFT code projects the states on free atoms' orbitals, made orthogonal by Löwdin's method, and our own script averages over energy, so counts and shares are approximate.", "A shell's centre is the mean energy of the middle 80% of its filled states, over all its element's atoms, and its marks are the means around their 10% and 90% points. Its count includes its share of the bonds, so a formally empty shell has one too.", "What a shell has below the lowest energy that is counted, as in the 2s bands of N, O and F, is left out, so its count can be short.", "Energies are from the valence-band top, and states are counted down to −12 eV. A shell may have gaps between its marks, so its centre is a mean and needn't be a level. Weight in a distant band can pull a mark far out, and the centre too.", "The shares of the highest filled and the lowest empty state are means over any states that are degenerate with them. Those within 0.3 eV can differ, since a flatter band nearby can outweigh that state.", "The rest of the states lies in shells that aren't named, such as most elements' outer s, or in no orbital, as between the atoms. Most metals' empty p shells aren't projected on, so their neighbours' counts and shares take in part of that weight.", "The empty d shell of Ca is projected on for the shares, and not for the counts.", "The d shell of Ca is wide enough to take in part of the neighbours' states, so its weight in the filled states can be too high.", "These states are calculated without spin–orbit coupling, which would split I 5p.", "The remaining notes are on the crystal's structure and ground state.", "In a chromate or an alkali metal's vanadate, the gap in r²SCAN can be too wide, as four were by 15 to 23% in our tests."], "structure": {"cell": {"a": 10.089, "b": 7.262, "c": 13.987, "beta": 106.86}, "sites": [["Ca", "4e", 0.1018, 0.2414, 0.013], ["Ca", "4e", 0.3004, 0.0871, 0.2955], ["Cr", "4e", 0.4302, 0.2064, 0.5786], ["H", "4e", 0.4024, 0.0163, 0.863], ["H", "4e", 0.4244, 0.0638, 0.7605], ["I", "4e", 0.0521, 0.7043, 0.2727], ["I", "4e", 0.2581, 0.7398, 0.0755], ["O", "4e", 0.0477, 0.1935, 0.8431], ["O", "4e", 0.0937, 0.187, 0.1763], ["O", "4e", 0.1268, 0.5897, 0.8399], ["O", "4e", 0.1321, 0.5574, 0.0644], ["O", "4e", 0.1329, 0.5918, 0.5057], ["O", "4e", 0.274, 0.7001, 0.7039], ["O", "4e", 0.3209, 0.1572, 0.4694], ["O", "4e", 0.348, 0.1559, 0.1347], ["O", "4e", 0.3991, 0.1176, 0.8167], ["O", "4e", 0.4297, 0.699, 0.432], ["O", "4e", 0.4671, 0.0128, 0.6452]], "relaxed_in": "r²SCAN", "starting_structure": "a calculated one from the Materials Project"}, "values": {"filled_shells": {"Cr 3d": {"electrons_per_atom": 3.9, "centre_eV": -3.52, "lower_mark_eV": -4.2, "upper_mark_eV": -2.9}, "H 1s": {"electrons_per_atom": 0.3, "centre_eV": -6.41, "lower_mark_eV": -6.8, "upper_mark_eV": -3.8}, "I 5p": {"electrons_per_atom": 2.2, "centre_eV": -4.66, "lower_mark_eV": -6.4, "upper_mark_eV": -2.2}, "O 2p": {"electrons_per_atom": 4.9, "centre_eV": -1.98, "lower_mark_eV": -4.9, "upper_mark_eV": -0.4}}, "shares_within_0.3_eV_of_the_valence_band_top_percent": {"O 2p": 88, "I 5p": 4, "Ca 3d": 1, "the rest": 7}, "shares_within_0.3_eV_of_the_conduction_band_bottom_percent": {"Cr 3d": 53, "O 2p": 39, "Ca 3d": 1, "I 5p": 1, "H 1s": 1, "the rest": 5}, "shares_of_the_highest_filled_state_percent": {"O 2p": 88, "I 5p": 4, "Ca 3d": 1, "the rest": 7}, "shares_of_the_lowest_empty_state_percent": {"Cr 3d": 53, "O 2p": 36, "I 5p": 2, "Ca 3d": 2, "H 1s": 1, "the rest": 6}}, "ground_state": {"method": "r²SCAN", "program": "our DFT code", "energy_above_hull_meV_per_atom": 3, "magnetic_order": "none"}, "run_times": {"this_property": ["Our DFT code, r²SCAN single point with density of states, 2 runs (72 atoms, 36 k-points, 240-point k-mesh for the density of states): 7.2 to 7.4 min each on 16 vCPUs (AMD EPYC).", "Of these, the runs added for the analysis of the shells (methods run: r²SCAN) used 2.0 vCPU-hours.", "Of these, the runs added for the analysis of the band edges (methods run: r²SCAN) used 1.9 vCPU-hours.", "A calculation may also rest on runs that weren't added for it."]}}